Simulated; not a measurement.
{"formula": "ScTi2Ru", "space_group": "Immm", "property": "orbital make-up of the electronic states", "method": {"name": "r²SCAN, with Löwdin's projections of the states", "program": "our DFT code", "known_error": "In our tests on 61 crystals, our DFT code and VASP agreed within 0.05 eV on a centre and 1 point on a share nine times in ten, but another choice of orbitals often changes a share by 10 to 60% of itself, and typically moves a centre by 0.1 eV, or by 0.3 for an early metal's d and 0.7 for a metal's p."}, "notes": ["Our DFT code projects the states on free atoms' orbitals, made orthogonal by Löwdin's method, and our own script averages over energy, so counts and shares are approximate.", "A shell's centre is the mean energy of the middle 80% of its filled states, over all its element's atoms, and its marks are the means around their 10% and 90% points. Its count includes its share of the bonds, so a formally empty shell has one too.", "Energies are from the Fermi level, and states are counted down to −12 eV, or −17 for Sc 3d and Ti 3d. A shell may have gaps between its marks, so its centre is a mean and needn't be a level. Weight in a distant band can pull a mark far out, and the centre too.", "Densities of states are of both spins, and are converged to about 5%, except beside narrow peaks and in dips. Those at the Fermi level are averaged over about 0.1 eV, so beside a steep edge they take in its tail.", "The rest of the states lies in shells that aren't named, such as most elements' outer s, or in no orbital, as between the atoms. Most metals' empty p shells aren't projected on, so their neighbours' counts and shares take in part of that weight.", "The d shell of Sc is wide enough to take in part of the neighbours' states, so its weight in the filled states and at the Fermi level can be too high."], "values": {"filled_shells": {"Sc 3d": {"electrons_per_atom": 1.8, "centre_eV": -1.75, "lower_mark_eV": -3.5, "upper_mark_eV": -0.3}, "Ti 3d": {"electrons_per_atom": 2.9, "centre_eV": -1.49, "lower_mark_eV": -3.3, "upper_mark_eV": -0.3}, "Ru 4d": {"electrons_per_atom": 7.5, "centre_eV": -2.68, "lower_mark_eV": -3.7, "upper_mark_eV": -1.5}}, "states_at_the_fermi_level_per_eV_per_atom": 0.67, "mean_states_per_eV_per_atom_in_ranges_from_the_fermi_level": {"−1.5 to 0 eV": 0.94, "−0.3 to 0 eV": 0.83, "0 to 0.3 eV": 0.63, "0 to 1.5 eV": 1.04}, "shares_at_the_fermi_level_percent": {"Ti 3d": 64, "Sc 3d": 13, "Ru 4d": 6, "the rest": 17}, "states_at_the_fermi_level_per_eV_per_atom_of_its_element": {"Sc 3d": 0.35, "Ti 3d": 0.86, "Ru 4d": 0.15}}, "structure": {"cell": {"a": 3.153, "b": 4.652, "c": 9.393}, "sites": [["Sc", "2a", 0, 0, 0], ["Ti", "4j", 0.5, 0, 0.2852], ["Ru", "2c", 0.5, 0.5, 0]], "relaxed_in": "r²SCAN", "starting_structure": "a calculated one from the Alexandria database"}, "ground_state": {"method": "r²SCAN", "program": "our DFT code", "energy_above_hull_meV_per_atom": 37, "magnetic_order": "none"}, "notes_on_the_results": {"notes": ["Within 1.5 eV of the Fermi level the density of states, per eV and atom and averaged over about 0.1 eV, is highest (1.76) at the upper end of that range. Within 1.5 eV of the Fermi level it is lowest (0.60) at +0.10 eV."]}, "run_times": {"this_property": ["Our DFT code, r²SCAN single point with density of states (4 atoms, 12×12×12 k-mesh, 22×22×22 k-mesh for the density of states): 23 s on 16 vCPUs (AMD EPYC)."]}}